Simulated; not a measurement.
{"formula": "Ag2In2SiS6", "space_group": "Cc", "property": "Seebeck coefficient against doping and temperature", "of": {"carriers": "electrons"}, "method": {"name": "Boltzmann equation at a constant relaxation time, on HSE06's bands with spin–orbit coupling, as our own script fitted them to its levels and r²SCAN's", "program": "The DFT code and BoltzTraP2 26.3.1", "known_error": "In our only tests with gaps over 1 eV in r²SCAN, on three oxides and TiCoSb, whose gaps reach 2.2 eV, it fell short of all 14 measured coefficients, typically by a third."}, "notes": ["BoltzTraP2 interpolated the bands from 132 k-points that symmetry leaves distinct, and misses further points near the edges by about 3 meV.", "Each mass is that of one parabolic band with as many electrons and the same conductivity or Seebeck coefficient.", "The values without an axis are for grains of all orientations side by side. In so low a symmetry the axes are the conductivity's principal ones, which are found anew at each doping and temperature.", "While one sign of carrier conducts, the coefficient depends on how the relaxation time changes with energy, and not on its length. The second set of values has scattering in proportion to the density of states, which in doped crystals missed measurements by more, nearly always falling short, and sometimes had the wrong sign.", "The highest power factor is sought among the dopings of 10¹⁷ to 10²¹ per cm³ that give the coefficient the carriers' own sign, and leave the Fermi level within 0.5 eV of the gap.", "Doping only moves the Fermi level in the static crystal's bands, which is crude at 10²¹ per cm³. Phonon drag and polarons are left out, and whether the crystal can be so doped or so heated isn't calculated.", "The remaining notes are on the crystal's structure and ground state.", "r²SCAN puts Cu's and Ag's filled d levels too high, so such a compound's gap is typically 0.6 to 1.1 eV too narrow, and can close."], "caution": "Some of these results are doubtful; see the notes after them.", "structure": {"cell": {"a": 12.247, "b": 7.209, "c": 12.225, "beta": 109.39}, "sites": [["Ag", "4a", 0, 0.0871, 0], ["Ag", "4a", 0.1998, 0.2908, 0.6515], ["In", "4a", 0.019, 0.4055, 0.3023], ["In", "4a", 0.3388, 0.0616, 0.0001], ["Si", "4a", 0.2722, 0.2327, 0.2445], ["S", "4a", 0.0087, 0.2633, 0.4838], ["S", "4a", 0.2021, 0.2564, 0.0613], ["S", "4a", 0.2011, 0.003, 0.7994], ["S", "4a", 0.2231, 0.474, 0.3183], ["S", "4a", 0.393, 0.2293, 0.6156], ["S", "4a", 0.4551, 0.2401, 0.2957]], "relaxed_in": "r²SCAN", "starting_structure": "a calculated one from the Materials Project"}, "values": {"net_doping_per_cm3": [1e+18, 1e+19, 1e+20, 1e+21], "seebeck_coefficient_microvolt_per_K": {"300 K": [-317, -139, -38, null], "600 K": [-408, -218, -75, null], "900 K": [-464, -270, -108, null]}, "seebeck_coefficient_with_scattering_by_density_of_states_microvolt_per_K": {"300 K": [-266, -99, -17, null], "600 K": [-354, -167, -38, null], "900 K": [-406, -214, -59, null]}, "seebeck_coefficient_by_axis_microvolt_per_K": {"best conducting": {"300 K": [-317, -139, -39, null], "600 K": [-408, -218, -77, null], "900 K": [-464, -271, -110, null]}, "second": {"300 K": [-317, -139, -38, null], "600 K": [-409, -218, -75, null], "900 K": [-464, -270, -108, null]}, "third": {"300 K": [-316, -138, -37, null], "600 K": [-407, -217, -73, null], "900 K": [-462, -268, -105, null]}}, "conductivity_over_relaxation_time_1e18_per_ohm_m_s": {"300 K": [0.11, 1.0, 8.7, null], "600 K": [0.1, 0.99, 8.5, null], "900 K": [0.095, 0.93, 8.2, null]}, "conductivity_over_relaxation_time_by_axis_1e18_per_ohm_m_s": {"best conducting": {"300 K": [0.12, 1.1, 9.4, null], "600 K": [0.11, 1.1, 9.3, null], "900 K": [0.1, 1.0, 9.0, null]}, "second": {"300 K": [0.11, 1.0, 8.7, null], "600 K": [0.1, 0.99, 8.5, null], "900 K": [0.095, 0.93, 8.3, null]}, "third": {"300 K": [0.1, 0.96, 7.9, null], "600 K": [0.093, 0.91, 7.7, null], "900 K": [0.087, 0.85, 7.4, null]}}, "fermi_level_above_the_conduction_band_bottom_eV": {"300 K": [-0.03, 0.06, 0.27, null], "600 K": [-0.12, 0.02, 0.27, null], "900 K": [-0.22, -0.03, 0.25, null]}, "conductivity_mass_in_electron_masses": {"300 K": [0.26, 0.27, 0.32, null], "600 K": [0.28, 0.28, 0.33, null], "900 K": [0.3, 0.3, 0.34, null]}, "seebeck_mass_in_electron_masses": {"300 K": [0.25, 0.25, 0.27, null], "600 K": [0.26, 0.26, 0.28, null], "900 K": [0.26, 0.27, 0.28, null]}, "highest_power_factor_over_relaxation_time_1e10_W_per_m_K2_s": {"300 K": 2.0, "600 K": 5.5, "900 K": 9.8}, "doping_at_that_power_factor_per_cm3": {"300 K": 1e+19, "600 K": 3e+19, "900 K": 6e+19}, "seebeck_coefficient_at_that_power_factor_microvolt_per_K": {"300 K": -134, "600 K": -135, "900 K": -137}, "gap_of_these_bands_eV": 2.12}, "ground_state": {"method": "r²SCAN", "program": "dft", "energy_above_hull_meV_per_atom": 0, "magnetic_order": "none"}, "notes_on_the_results": {"notes": ["The bands are r²SCAN's, corrected by a fit to HSE06's own levels at 36 k-points. Near the edges the fit misses a point that is left out of it by about 3 meV, on average.", "The bands have a gap of 2.12 eV, against a gap of 1.44 eV in r²SCAN with spin–orbit coupling.", "Within 0.3 eV of their bottom, the conduction bands have minima at Γ (one valley).", "A null Seebeck coefficient at one doping is where the Fermi level would lie over 0.5 eV beyond the gap, which wasn't calculated."]}, "run_times": {"this_property": ["r²SCAN+SOC single point with band energies, 7 runs (22 atoms, 24 k-points): from 28 s (bands at 4 k-points) to 87 s (bands at 39 k-points) on 16 vCPUs (AMD EPYC), summing to 6.3 min.", "Gaussian-process model of a hybrid's correction to the bands, 3 runs: 1 to 2 s each on 4 vCPUs (AMD EPYC), summing to 4 s.", "HSE06+SOC single point with band energies, 5 runs (22 atoms, 15 k-points, bands at 6 k-points, light settings): 3.0 to 3.4 min each on 32 vCPUs (AMD EPYC), summing to 16 min.", "BoltzTraP2, band interpolation and Boltzmann transport (22 atoms, 28 bands, 132 irreducible k-points): 5 s on 4 vCPUs (AMD EPYC).", "BoltzTraP2, band interpolation and search for valleys (22 atoms, 28 bands, 132 irreducible k-points): 2 s on 4 vCPUs (AMD EPYC).", "Together these used 10 vCPU-hours."]}}